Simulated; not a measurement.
{"formula": "Na2CuAsS4", "space_group": "I-4", "property": "relaxed structure and formation energy", "method": {"name": "r²SCAN", "program": "dft", "known_error": "On compounds other than oxides and halides in our tests, it missed measured formation enthalpies by 0.06 eV per atom and volumes by 1.6% on average. Its competing phases and elements may have used any of our builds. Put on one zero, their energies agreed within 0.13 meV per atom in nine of ten, but about one magnetic run in fifty ended in another state."}, "notes": ["The hull is built from a list of measured and predicted phases of these elements, in the same method. Most of those were relaxed by a learned potential and then loosely by DFT, which in a few left the potential's cell as it was.", "In our tests the cohesive energies of 22 transition metals missed by 0.4 eV per atom on average, and a compound carries its elements' errors in proportion.", "A label such as Na1 counts that element's sites, in the structure's order.", "Our list of phases has no other structure of this formula, so none was compared.", "r²SCAN puts Cu's and Ag's filled d levels too high, so such a compound's gap is typically 0.6 to 1.1 eV too narrow, and can close."], "values": {"formation_energy_eV_per_atom": -0.691, "energy_above_hull_meV_per_atom": 28, "cohesive_energy_eV_per_atom": 3.28, "band_gap_eV": 1.57, "gap_is_direct": true, "least_direct_gap_eV": 1.57, "density_g_per_cm3": 2.93, "volume_Å3_per_atom": 22.13, "magnetic_order": "none", "dimensions_of_bonding": 3, "is_polar": false, "nearest_neighbours_Å": {"As–S": 2.2, "Cu–S": 2.28, "Na–S": 2.74}, "neighbours": {"Na1": "4 S at 2.74 Å [NaS₄, with angles of 97 and 140°]", "Na2": "8 S (4 at 2.99 and 4 at 3.58 Å) [distorted NaS₈ triangular dodecahedron]", "Cu": "4 S at 2.28 Å [CuS₄, with angles of 100 and 131°]", "As": "4 S at 2.20 Å [AsS₄ tetrahedron, angles 107 to 115°]", "S": "1 As at 2.20 Å, 1 Cu at 2.28 Å (As–S–Cu 119°) and 3 Na (1 at 2.74, 1 at 2.99 and 1 at 3.58 Å)"}, "shortest_distances_of_other_pairs_Å": {"Na–Na": 3.86, "Na–Cu": 3.86}, "lowest_mixture_of_other_formulas": [{"formula": "Na3AsS4", "space_group": "P-42_1c", "share_of_atoms": 0.667, "formation_energy_eV_per_atom": -0.925, "structure_is_by_analogy": true}, {"formula": "Cu9As4S12", "space_group": "R3", "share_of_atoms": 0.26, "formation_energy_eV_per_atom": -0.323, "structure_is_by_analogy": true}, {"formula": "CuS", "space_group": "R-3m", "share_of_atoms": 0.062, "formation_energy_eV_per_atom": -0.293, "structure_is_from": "our own calculations"}, {"formula": "S", "share_of_atoms": 0.01}], "energy_above_that_mixture_meV_per_atom": 28}, "structure": {"cell": {"a": 6.449, "c": 8.512}, "sites": [["Na", "2a", 0, 0, 0], ["Na", "2c", 0, 0.5, 0.25], ["Cu", "2b", 0, 0, 0.5], ["As", "2d", 0, 0.5, 0.75], ["S", "8g", 0.1729, 0.271, 0.6103]], "relaxed_in": "r²SCAN", "before_relaxation": {"source": "a calculated one from the Alexandria database", "space_group": "I-4", "cell": {"a": 6.394, "c": 9.023}, "sites": [["Na", "2a", 0, 0, 0], ["Na", "2c", 0, 0.5, 0.25], ["Cu", "2b", 0, 0, 0.5], ["As", "2d", 0, 0.5, 0.75], ["S", "8g", 0.1754, 0.2668, 0.6151]]}}, "notes_on_the_results": {"notes": ["DFT reaches this structure both by itself and after a learned potential has taken the relaxation's first steps. No distortion of lower symmetry was looked for, except any that an order of spins or orbitals brings, so the crystal may be unstable against one.", "Through its 4 S, Na1 shares edges with 4 Na, and corners with 4 Cu and 4 As. Through its 8 S, Na2 shares edges with 4 Na, 4 Cu and 2 As, and corners with 8 Na and 4 As. Through its 4 S, Cu shares edges with 4 Na, and corners with 4 Na and 4 As. Through its 4 S, As shares edges with 2 Na, and corners with 8 Na and 4 Cu.", "The formation energy is relative to bcc Na, fcc Cu, black As (not its usual form) and orthorhombic S₈.", "The CuS in the mixture lies 8 meV per atom below a measured form, which is in space group P6_3/mmc (COD 9009723).", "No moments survive from a start with parallel spins.", "The band gap is direct, at Γ."]}, "run_times": {"relaxation_and_ground_state": ["The learned potential PET-MAD, first guess at the structure, which DFT may not use (8 atoms): 20 s on 4 vCPUs (Intel Xeon).", "r²SCAN single point, 3 runs (8 atoms): from 10 s (192 k-points) to 15 s (4×4×4 k-mesh, spin-polarised) on 4 vCPUs (Intel Xeon), summing to 37 s.", "r²SCAN relaxation, 3 runs (8 atoms): from 10 s (3×3×3 k-mesh, 4 steps) to 19 s (4×4×4 k-mesh, 7 steps) on 4 vCPUs (Intel Xeon), summing to 46 s.", "r²SCAN single point with band energies, 2 runs (8 atoms, 4×4×4 k-mesh): 11 s (bands at 22 k-points) and 20 s (bands at 75 k-points) on 4 vCPUs (Intel Xeon).", "Together these used 8.9 vCPU-minutes."]}}